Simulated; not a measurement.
{"property": "XPS core-level shifts at a defect", "host": "α-Al₂O₃", "formula": "Al2O3", "space_group": "R-3c", "defect": "F on a site of O next to N on a site of O", "symbol": "F_O–N_O(0)", "charge": 0, "series": ["Core-level shifts of F in α-Al₂O₃", "Core-level shifts of N in α-Al₂O₃", "Core-level shifts of the host's atoms around a guest on a site of O next to N on a site of O in α-Al₂O₃"], "method": "Every value is calculated by DFT, and not measured, in the plane-wave PAW program VASP 6.6.1. The cell has 190 sites, on a lattice from r²SCAN in our DFT code, with one mean-value k-point, a cutoff of 410 eV and the PAW files Al_GW, F, N and O. The start is the lowest state of this charge in an earlier search of many sites, shapes and spins, in r²SCAN and HSE06. Its relaxation is in the meta-GGA r²SCAN, as a closed shell. That state's bonds, charges and core levels are used to choose at most three atoms, within 5.5 Å of the defect. On that structure, r²SCAN, the screened hybrid HSE06 and the GGA PBEsol give each one's binding energy as the difference of two total energies (ΔSCF), without and with a whole core hole. Its electron leaves the cell, the valence electrons relax, and the atoms and the other core electrons are held. The hole has no spin, and there is no spin–orbit coupling. Such an energy holds a constant of the PAW file, so only its shift is given, from a reference in the same supercell. Our own code aligns each cell with the perfect one by its far atoms' core levels, and takes out the potential of a charged defect's images, as Kumagai and Oba's point charges (Phys. Rev. B 89, 195205) in the crystal's calculated static permittivity. Bader charges are from critic2, with the smooth valence density summed in the whole density's basins, so they can differ from all-electron ones. The warm-ups start from neutral atoms' density, which in a charged cell draws a harmless warning from VASP's mixer (BRMIX).", "definitions": "A positive shift is to a higher binding energy. It's that between two peaks of one sample, with one Fermi level, in the limit of few defects. A defect that moves the Fermi level also moves all the peaks together, which isn't counted. A charged defect's own potential is counted, with no screening by free carriers or by a nearby defect of the other sign. The initial-state part is from the Kohn–Sham core level in the ground state, and the screening part is the rest, which is negative where the electrons screen the hole better than at the reference. The final state is the one that an SCF with a closed shell reached, and there are no satellites, widths or intensities. Few atoms lie beside a dilute defect, so a shift doesn't show that its peak could be seen. A small v is a vacancy.", "lab_check": "This method missed its lab check, whose mark was a mean miss of 25%. On 36 shifts of a host's atom with one or two known bonds changed, r²SCAN's mean miss was 0.63 eV, or 56% of the measured shifts' mean size (59% in HSE06 and 52% in PBEsol). Of the 34 that were measured at 0.3 eV or more, it gave 33 the right sign and 1 almost no shift, but it gave the smaller shift of Si–H in silicon the wrong sign. All are lines of O, C, Si, Ge or As, so no metal's line was checked, and none was measured at a lone defect in a bulk crystal. They are of the same bond at a surface, at an interface or in a film, where its strain, screening and charge differ. Our shift was too large in 13 of the 14 where our defect was charged (mostly O–H), and too small in 15 of the 22 where it was neutral. On 6 shifts between two forms of a guest, mostly in heavily doped or implanted samples, r²SCAN's mean miss was 2.55 eV (89%), with every sign right. Most of that miss is from two shifts in SiO₂ between forms of opposite charge, which it made about 2.5 times too large.", "known_error": "In our tests in r²SCAN, a cell about twice as large moved 35 shifts at 16 charged defects by a mean 0.02 eV (1.5% of their mean size) and at most 0.08, and 12 shifts at 6 neutral ones by a mean 0.04 eV (6%) and at most 0.15, at a deep defect in silicon. A cutoff of 600 eV with harder PAW files for the light elements moved 20 shifts by a mean 0.01 eV (0.7%). Like atoms' core levels in the perfect cells differ by up to 0.04 eV, and mostly by under 0.01, so a shift of under 0.1 eV means little. Searching 61 defects again, with three times the random moves, found a lower state at 7 of their 183 stable charges (4%).", "notes": ["In our tests on a few gas molecules, the frozen core of this PAW file for Al put two Al 2p shifts a mean 0.15 eV (12%) off all-electron ΔSCF's in PySCF."], "lines": [{"line": "F 1s", "atom": "F1", "which": "the defect's own F", "neighbours_in_r²SCAN": "4 Al at 1.87 to 2.26 Å", "Bader_charge_in_r²SCAN_e": -0.94, "against": "the line of F_O(+1) in the same crystal", "shift_eV": {"r²SCAN": -0.67, "HSE06": -0.66, "PBEsol": -0.65}, "agreement_between_methods": "The three methods agree on the sign. They span 0.02 eV, or 3% of their mean size.", "parts_in_r²SCAN_eV": {"initial_state": -0.7, "screening": 0.03}, "alignment_and_images_included_in_r²SCAN_eV": -0.34, "reference_sites_in_r²SCAN": [{"neighbours": "4 Al at 1.94 to 2.18 Å", "Bader_charge_e": -0.94}]}, {"line": "N 1s", "atom": "N2", "which": "the defect's own N", "neighbours_in_r²SCAN": "4 Al at 1.83 to 1.88 Å", "Bader_charge_in_r²SCAN_e": -2.31, "against": "the line of N_O(-1) in the same crystal", "shift_eV": {"r²SCAN": 0.79, "HSE06": 0.79, "PBEsol": 0.76}, "agreement_between_methods": "The three methods agree on the sign. They span 0.03 eV, or 4% of their mean size.", "parts_in_r²SCAN_eV": {"initial_state": 0.82, "screening": -0.03}, "alignment_and_images_included_in_r²SCAN_eV": 0.35, "reference_sites_in_r²SCAN": [{"neighbours": "4 Al at 1.82 to 1.89 Å", "Bader_charge_e": -2.32}]}, {"line": "Al 2p", "atom": "Al7", "which": "the Al whose bonds the defect changes most, or one of several such, which is on or near a site of its own, 1.9 Å from the nearest part of the defect", "neighbours_in_r²SCAN": "4 O at 1.80 to 2.00 Å, 1 N at 1.88 Å and 1 F at 2.26 Å", "Bader_charge_in_r²SCAN_e": 2.49, "against": "the line of Al in the perfect crystal", "shift_eV": {"r²SCAN": -0.44, "HSE06": -0.43, "PBEsol": -0.39}, "agreement_between_methods": "The three methods agree on the sign. They span 0.05 eV, or 12% of their mean size.", "parts_in_r²SCAN_eV": {"initial_state": -0.37, "screening": -0.07}, "alignment_and_images_included_in_r²SCAN_eV": 0.0, "reference_sites_in_r²SCAN": [{"neighbours": "6 O at 1.86 to 1.97 Å", "Bader_charge_e": 2.51}]}], "structure_in_r²SCAN": {"shape": "One F lies on a 4-fold site of O, with 4 Al at 1.87 to 2.26 Å. One N lies on a 4-fold site of O, with 4 Al at 1.83 to 1.88 Å. Those two atoms are 2.64 Å apart.", "largest_force_eV_per_Å": 0.02, "triplet_above_the_closed_shell_at_this_structure_and_k_point_eV": 6.66, "nearest_and_most_shifted_atoms": {"columns": "atom, x, y and z (Å from the defect's middle), Bader charge (e), and initial-state shift (eV; Al 2p, F 1s, N 1s and O 1s) from its own site in the perfect crystal, or for one of the defect's own atoms from its reference", "rows": ["F1 1.165 -0.617 0.000 -0.94 -0.70", "N2 -1.165 0.618 0.000 -2.31 +0.82", "Al3 -0.503 2.124 0.801 +2.49 -0.63", "Al4 -2.844 0.790 -0.775 +2.49 -0.51", "Al5 1.942 -2.044 0.932 +2.51 +0.37", "Al6 -0.623 -0.547 -1.365 +2.49 -0.37", "Al7 -0.623 -0.543 1.381 +2.49 -0.37", "Al8 1.939 0.870 -0.915 +2.52 +0.41", "O9 -1.210 -1.890 0.026 -1.68 -0.15", "O10 2.620 -0.463 -2.156 -1.67 +0.10", "O11 2.617 -0.713 2.180 -1.67 +0.13", "O12 0.422 -1.929 2.144 -1.67 +0.18", "O13 0.255 0.877 2.203 -1.68 -0.17", "O14 0.459 0.772 -2.172 -1.68 +0.08", "O15 3.534 -1.861 0.021 -1.67 +0.08", "O16 -2.207 -0.497 -2.213 -1.68 -0.13", "O17 2.606 -3.249 2.198 -1.68 +0.21"]}, "references": {"F_O(+1)": "One F lies on a 4-fold site of O, with 4 Al at 1.94 to 2.18 Å.", "N_O(-1)": "One N lies on a 4-fold site of O, with 4 Al at 1.82 to 1.89 Å."}, "primitive_cell_Å": ["-4.7596 0.0000 0.0000", "2.3798 -4.1219 0.0000", "-2.3798 1.3740 4.3321"], "supercell_matrix": [[-2, -3, -1], [0, 2, -1], [3, 0, -1]], "nearest_image_Å": 12.7}, "run_times": ["r²SCAN relaxation in VASP, with core levels and a triplet's single point, 3 runs (190 atoms): 471 to 639 s each on 16 vCPUs (AMD EPYC).", "r²SCAN relaxation of the perfect cell in VASP, with core levels and Bader charges (190 atoms): 284 s on 16 vCPUs (AMD EPYC).", "r²SCAN single point in VASP, and its Bader charges in critic2, 4 runs (190 atoms): 181 to 288 s each on 16 vCPUs (AMD EPYC).", "r²SCAN single points without a core hole and with each, in VASP, from a semilocal warm-up, 5 runs (190 atoms): 305 to 643 s each on 16 vCPUs (AMD EPYC).", "HSE06 single point without a core hole, in VASP, from a semilocal warm-up, 4 runs (190 atoms): 828 to 992 s each on 16 vCPUs (AMD EPYC, Intel Xeon).", "HSE06 single point with a core hole, in VASP, from a semilocal warm-up, 7 runs (190 atoms): 993 to 1,348 s each on 16 vCPUs (AMD EPYC, Intel Xeon).", "PBEsol single points without a core hole and with each, in VASP, from a semilocal warm-up, 5 runs (190 atoms): 177 to 760 s each on 16 vCPUs (AMD EPYC, Intel Xeon).", "PBEsol single point without a core hole, in VASP, from a semilocal warm-up (190 atoms): 63 s on 16 vCPUs (Intel Xeon)."]}